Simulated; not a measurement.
{"formula": "YTe2", "space_group": "Immm", "property": "optical response and colour of a metal", "method": {"name": "r²SCAN+rVV10", "program": "our DFT code", "known_error": "In our tests on 21 metals, its reflectance near 633 nm missed the measured one by 4 percentage points in the median, but by 19 to 28 in copper, TiN and AuAl₂, and in an earlier test by 38 in VN."}, "notes": ["The spectrum is that of independent particles, without local fields or spin–orbit coupling. The free electrons' damping isn't calculated, but taken as 0.1 eV. The transitions between bands are smeared by 0.1 eV, and their lifetimes, which would smooth peaks and dips, are left out.", "A reflectance is a flat surface's at normal incidence, and the colour is that of its mirror reflection in daylight. They and ε are means over polarisations. The film is free-standing and has that mean ε, and the sunlight is AM1.5G. The sphere is far smaller than the wavelength, and a value for a range is a mean over photon energy. The dip is the lowest clear local minimum from 390 to 750 nm, and its place is only rough.", "The lowest plasmon is taken as the first energy at which ε₁ rises through zero with an ε₂ under 2, or under 5 if that zero is sharp. The strongest peak of energy loss can lie far higher."], "values": {"unscreened_plasma_energy_of_free_electrons_eV": 3.85, "least_unscreened_plasma_energy_over_polarisations_eV": 0.83, "polarisation_of_plasmon_and_onset": "along b", "lowest_plasmon_eV": 2.31, "interband_onset_eV": null, "width_of_clear_window_above_plasmon_eV": 0.0, "reflectance_percent": {"450 nm": 27, "550 nm": 27, "633 nm": 40, "650 nm": 41}, "permittivity_at_633_nm": {"ε1": 4.0, "ε2": 3.3}, "dip_in_reflectance": {"wavelength_nm": 500, "reflectance_percent": 23}, "interband_ε2": {"0.5 eV": 12, "0.75 eV": 8.6, "1 eV": 8.5, "1.25 eV": 5.2, "1.5 eV": 4.6, "2 eV": 3.0, "3 eV": 5.3, "5 eV": 10}, "colour_CIELAB": {"L*": 61, "a*": 14, "b*": 4, "C*": 15}, "sunlight_absorbed_by_an_opaque_piece_percent": 59, "daylight_through_a_10_nm_film_percent": 71, "width_of_hyperbolic_range_eV": 1.7, "absorption_of_a_small_sphere_in_water_um2_per_um3": {"400 to 700 nm": 13, "700 to 1350 nm": 4.5}, "mean_interband_ε2_from_800_to_2500_nm": 7.3}, "structure": {"cell": {"a": 4.217, "b": 5.999, "c": 14.413}, "sites": [["Y", "4i", 0, 0, 0.3614], ["Te", "4g", 0, 0.2506, 0], ["Te", "4j", 0.5, 0, 0.2097]], "relaxed_in": "r²SCAN+rVV10", "starting_structure": "a calculated one from the Alexandria database"}, "ground_state": {"method": "r²SCAN+rVV10", "program": "our DFT code", "energy_above_hull_meV_per_atom": 21, "magnetic_order": "none"}, "notes_on_the_results": {"notes": ["The free electrons' plasma energy is 3.85 eV (2.2 along a, 6.3 along b and 0.8 along c). The plasmon is given for light polarised along b, where the crystal conducts best. With the transitions between bands, the lowest plasmon lies at 2.31 eV, where that polarisation's ε₁ rises through zero and ε₂, with the free electrons' part, is 2.2. With such a loss a zero counts only if its width is under a fifth of its energy, and this one's width is 0.37 eV. By axis, the lowest plasmons are: none under 8 eV (a zero at 0.76 eV is too damped) along a, 2.31 eV along b and none under 8 eV (a zero at 0.17 eV is too damped) along c.", "Up to 8 eV, the mean ε₂ of the transitions between bands has a local peak of 14 at 3.6 eV. For light polarised along b, the ε₂ of the transitions between bands is already over 1 at 0.3 eV, the lowest energy that is looked at, so no onset is given. It is over 1 at the plasmon, so no clear window, in which it would stay under 1, opens there.", "At 633 nm, by axis, ε is 7.9 + 2.9i along a, −5.0 + 3.0i along b and 9.0 + 3.9i along c. Depending on the polarisation, it reflects 25% along a, 68% along b and 28% along c, a contrast of 44 points by the unrounded values.", "Between 0.5 and 5 eV, a small sphere of it in water absorbs with its most prominent peak at 2.08 eV, where its cross-section for each volume is 31 μm² per μm³ and ε is −3.1 + 2.6i for the polarisation that absorbs most. By 5 eV that cross-section has risen further, to 42. The sphere's plasmon needs ε₁ near −3.5 and a small ε₂.", "From 0.42 eV to 2.12 eV the crystal is hyperbolic: ε₁ is negative for one polarisation and positive for another, and in both larger in size than ε₂. The loss matters least at 0.59 eV, where ε is −4.2 + 9.1i along a, −101 + 37i along b and 7.8 + 2.9i along c. Its lower end is set by the positive ε₁, and just beyond it ε is 5.9 + 6.1i along c. Its upper end is set by the negative ε₁, and just beyond it ε is −2.4 + 2.5i along b.", "The remaining notes are on the crystal's structure and ground state.", "Only estimates put some other structures of this formula higher, so one may still be lower. They rest on stored DFT results in our DFT code's r²SCAN and VASP's r²SCAN+rVV10, shifted by a fit to the scale of our DFT code's r²SCAN+rVV10. Only the shift depends on structures that a learned potential relaxed."]}, "run_times": {"this_property": ["Our DFT code, r²SCAN+rVV10 single point with independent-particle optics (6 atoms, 320 k-points, 160-point k-mesh for the optics, 104 bands, k·p interpolation between the k-points): 79 s on 4 vCPUs (AMD EPYC)."]}}